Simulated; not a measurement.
{"material": "amorphous Al₆₃Si₃₇ oxynitride with 50% N", "nominal_atomic_percent": {"Al": 26.83, "N": 28.71, "O": 28.71, "Si": 15.76}, "how_its_cells_were_made": "The learned potential PET-MAD-S 1.6 cooled 6 melts of about 101 atoms (starting temperature 3700 to 4000 K) at 82 to 89 K/ps, with its pressure corrected to DFT's, to 45% of their starting temperature, and then to 300 K in a few ps. VASP, in r²SCAN+rVV10 without spin, then relaxed each glass's atoms and volume at 0 K. Springs kept the hot anions from pairing. So fast a quench leaves more disorder than a real glass has, and the composition may really crystallise or unmix.", "cells": 6, "density": {"method": "The volume that VASP's r²SCAN+rVV10 gave after the learned potential's quench.", "known_error": "It was 4% from the measured density (root mean square) in 45 oxide glasses and dense films.", "g_per_cm3": 3.06}, "thermal_conductivity": {"method": "Calculated by the harmonic theory of Allen and Feldman, in r²SCAN+rVV10 without spin, by our plane-wave PAW DFT code. That relaxed each cell's atoms again at its volume, to 0.003 eV/Å, and found its force constants by perturbation theory, at 500 eV and Γ. They were interpolated to 4×4×4 wavevectors, with the long-ranged forces of the Born charges. A mode's diffusivity sums its couplings to the others by the heat flux, and we gave that sum's delta function a Gaussian's standard deviation of 1.6 meV, which is four spacings of the lower half of the modes. The modes have Bose–Einstein statistics, and the structure is frozen at every temperature. Anharmonicity, the long free paths of sound waves, any electrons' heat and a film's interfaces are left out.", "known_error": "It usually reads low, and it failed its check on films. For about 55 bulk oxide glasses at room temperature, it gave a median 0.8 of the measured value, and 0.65 to 1.1 for eight in ten. About a quarter of those were measured as diffusivities, which we multiplied by our own heat capacities. For 19 oxide and nitride films the median was 0.8 too, but that range was 0.5 to 1.6, and it predicted the changes between one laboratory's films no better than assuming none. In–Zn and In–Ga–Zn oxides read 0.45 to 0.75, and no oxide of Hf or Zr could be checked. Other temperatures are nearly unchecked, and the cold values can be much lower still, as Si₃N₄'s was at 100 K.", "numerical_tests": "In tests on three to fourteen oxide cells each, other k-points, a higher cutoff or HSE06 moved the value at 300 K by under 2%. Twice the atoms moved Al₂O₃'s by 2%, and SiO₂'s by −1 ± 8%. VASP's force constants, with our own sum, agreed within 3% in two cells.", "cautions": ["Some of these results are doubtful; see the notes after them."], "at_300_k_w_per_m_k": 1.41, "its_standard_error_over_the_cells": 0.01, "by_cell_at_300_k_w_per_m_k": {"1": 1.43, "2": 1.45, "3": 1.36, "4": 1.4, "5": 1.41, "6": 1.39}, "thermal_diffusivity_at_300_k_mm2_per_s": 0.617, "by_temperature_w_per_m_k": {"100 K": 0.526, "150 K": 0.845, "200 K": 1.09, "250 K": 1.27, "300 K": 1.41, "400 K": 1.58, "500 K": 1.69, "600 K": 1.75}, "notes_on_the_results": {"cautions": ["In every cell, halving or doubling the Gaussian changes the value at 100 K by 12 to 16%."]}}, "minimum_thermal_conductivity": {"method": "Cahill and Pohl's formula, for comparison, with the speeds of sound from Voigt's averages of VASP's r²SCAN+rVV10 elastic constants. For those a learned potential proposed how the ions follow a strain.", "known_error": "For about 75 oxides and nitrides, the value at 300 K was a median 1.0 times the measured one, and 0.7 to 1.6 for eight in ten. Such cells' Young's moduli average about a fifth under the measured ones, so the speeds are probably a tenth low.", "longitudinal_and_transverse_speeds_km_per_s": [8.84, 5.01], "at_300_k_w_per_m_k": 1.5, "at_high_temperature_w_per_m_k": 2.1}, "thermodynamics": {"method": "Our harmonic sums over the same r²SCAN+rVV10 modes of our DFT code, at constant volume.", "known_error": "They weren't checked against measurements. They leave out anharmonicity, expansion, the glass transition and the configurational entropy.", "heat_capacity_j_per_g_k": {"100 K": 0.197, "150 K": 0.362, "200 K": 0.513, "250 K": 0.64, "300 K": 0.744, "400 K": 0.894, "500 K": 0.989, "600 K": 1.05}, "vibrational_entropy_at_300_k_j_per_k_and_mole_of_atoms": 11.9, "zero_point_energy_mev_per_atom": 99.4}, "vibrations": {"method": "Our sums over the same harmonic r²SCAN+rVV10 modes and Allen–Feldman diffusivities of our DFT code, with the cells pooled. A participation ratio is 1 where all atoms share a mode's energy equally.", "known_error": "They weren't checked against measurements. In four cells of various glasses, VASP's wavenumbers agreed within about 5 cm⁻¹ (root mean square). So small a cell describes the lowest band poorly, and overstates a localised mode's participation ratio.", "columns": ["per cent of the modes", "their mean diffusivity in mm²/s", "per cent of the conductivity at 300 K", "their mean participation ratio at Γ", "per cent of the infrared intensity at Γ, by the Born charges of every cell"], "by_wavenumber_per_cm": {"0 to 100": [1.4, 2.008, 7.5, 0.2, 0.3], "100 to 200": [9.0, 0.883, 20.4, 0.47, 1.3], "200 to 300": [13.8, 0.72, 23.6, 0.47, 2.8], "300 to 400": [14.1, 0.662, 20.0, 0.48, 6.2], "400 to 500": [11.6, 0.554, 11.9, 0.47, 7.9], "500 to 600": [10.9, 0.441, 7.5, 0.42, 10.9], "600 to 700": [10.3, 0.332, 4.4, 0.37, 15.8], "700 to 800": [8.7, 0.232, 2.0, 0.26, 18.2], "800 to 900": [7.8, 0.229, 1.4, 0.21, 15.4], "900 to 1000": [6.4, 0.22, 0.8, 0.16, 10.8], "1000 to 1100": [4.3, 0.227, 0.5, 0.11, 7.3], "1100 to 1200": [1.7, 0.188, 0.1, 0.05, 3.2]}}, "dielectric_response": {"method": "Perturbation theory in r²SCAN+rVV10 by our DFT code, on a shifted 2×2×2 mesh, with the ions' part from the harmonic modes at Γ. One soft mode can dominate that part in a cell, so these are medians over every cell.", "known_error": "These weren't themselves checked against measurements. In 356 oxide cells both constants were a median 2% above those of a method in VASP, whose static constant erred by about 25% against measured oxides. That one was 1.6 to 1.8 times too high for five of nine films with much La or Zr, and only 0.4 to 0.6 of the four highest measured constants, those of Nb₂O₅, SrTa₂O₆, LaLuO₃ and a bismuth borate.", "electronic_dielectric_constant": 3.46, "static_dielectric_constant": 9.22, "mean_born_charges_e": {"Al": 2.77, "N": -2.32, "O": -2.0, "Si": 3.13}}, "run_times": ["r²SCAN+rVV10 relaxation, perturbation theory with a field and Allen–Feldman sums in our DFT code, 6 runs (101 atoms): 343 to 389 s each on 16 vCPUs (AMD EPYC)."]}